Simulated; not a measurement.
{"formula": "Li2TlCoO4", "space_group": "I-42m", "property": "magnetic ground state among collinear orders", "method": {"name": "r²SCAN+U (U = 2.3 eV on Co)", "program": "dft", "known_error": "On oxides and halides with a U in our tests, it told rightly whether a magnet has a net moment or is an antiferromagnet in 158 of 184, missed measured ordered moments by 0.3 μB on average, and gave an order to 10 of 11 that really have none. Its competing phases and elements may have used any of our builds. Put on one zero, their energies agreed within 0.13 meV per atom in nine of ten, but about one magnetic run in fifty ended in another state."}, "notes": ["The moments are spins alone, and a site's is that within a sphere whose radius is about 0.4 of its atom's shortest bond.", "The values with spin–orbit coupling rest on a further run, with no atom moved and the spins started along c. All the others leave it out.", "In our tests on oxides, the gap in r²SCAN with a U missed measured ones by 0.5 eV on average, and was about as often too wide as too narrow."], "caution": "Some of these results are doubtful; see the notes after them.", "structure": {"cell": {"a": 4.87, "c": 7.929}, "sites": [["Li", "4d", 0, 0.5, 0.25], ["Tl", "2a", 0, 0, 0], ["Co", "2b", 0, 0, 0.5], ["O", "8i", 0.2239, 0.2239, 0.3686]], "relaxed_in": "r²SCAN+U (U = 2.3 eV on Co)", "starting_structure": "a calculated one from the Alexandria database"}, "values": {"magnetic_order": "ferromagnetic", "kind_of_order_is_decided_in_this_method": false, "net_moment_μB_per_formula_unit": 4.0, "magnetisation_T": 0.5, "site_moments_μB": {"Co": 2.85, "O": 0.19}, "with_spin_orbit": {"sizes_of_spin_moments_μB": {"Co": 2.84, "O": 0.19}, "net_spin_moment_μB_per_formula_unit": 4.0}, "without_it_on_the_same_k_points": {"sizes_of_spin_moments_μB": {"Co": 2.85, "O": 0.19}, "net_spin_moment_μB_per_formula_unit": 4.0}, "list_of_orders": [{"order": "parallel spins", "energy_meV_per_magnetic_atom": 0}, {"order": "spins opposed in 1/4 of the Co–Co pairs at 4.87 Å and 1/4 at 5.25 Å", "energy_meV_per_magnetic_atom": 0.6}, {"order": "spins opposed in half of the Co–Co pairs at 4.87 Å and half at 5.25 Å", "energy_meV_per_magnetic_atom": 1.9}, {"order": "spins opposed in all of the Co–Co pairs at 4.87 Å and half at 5.25 Å", "energy_meV_per_magnetic_atom": 4.9}]}, "ground_state": {"method": "r²SCAN+U", "program": "dft", "energy_above_hull_meV_per_atom": 103}, "notes_on_the_results": {"notes": ["By their coarse meshes of k-points, the list's energies can be several meV off.", "The magnetic order is undecided, since the lowest states are too close to rank with confidence. One of them has opposed spins and no net moment, and the values are for another.", "This is the lowest state found from six collinear starts. The list's distances and energies, per Co, are from rougher runs with fewer k-points, on the structure relaxed from parallel spins. With the full k-points, and relaxed only where that promised a gain, the best other state of short period (spins opposed in half of the pairs at 4.87 Å and half at 5.25 Å) lies 2.2 meV per Co higher. An order that turns over less often, as with two layers up and two down, or unevenly, as with one spin in four, lies closer to parallel spins, at +0.9 meV per Co with the full k-points, but isn't counted as the best other state. The gap depends on the order: in r²SCAN+U and on the same k-points, another state, with opposed spins and no net moment, has a gap that is 0.26 eV wider. In the rougher runs, an opposed order at +1.9 meV per Co has a gap in r²SCAN+U that is 0.36 eV wider than parallel spins'. The list leaves out further states, from +5.5 up.", "The electrons with a U may settle in several states, and this is the lowest that a search found in this cell."]}}